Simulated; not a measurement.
{"material": "amorphous Sn₄₆Ga₃₈In₁₆ oxide", "family": "amorphous oxide semiconductors", "design": {"base": "Sn", "second": "Ga", "second_percent": 38, "third": "In", "third_percent": 16, "fourth": null, "fourth_percent": 0}, "nominal_atomic_percent": {"Ga": 13.92, "In": 5.86, "O": 63.37, "Sn": 16.85}, "method": "The learned potential PET-MAD-S 1.6 cooled 6 melts of about 101 atoms (starting temperature 3500 to 3900 K) at 77 to 86 K/ps, with its pressure corrected to DFT's, to 45% of their starting temperature, and then to 300 K in a few ps. r²SCAN+rVV10 then relaxed each glass's atoms and volume at 0 K. Springs kept the hot anions from pairing. So fast a quench leaves more disorder than a real glass has, and the composition may really crystallise or unmix. VASP then calculated the cells in r²SCAN+rVV10 at one k-point, without spin. A cell counts as relaxed if no force is over 0.15 eV/Å. A learned potential proposes how the ions follow a strain or a field, and directions in which it slides are pinned. That can leave one cell's modulus a fifth too high. The moduli are Voigt's averages, an upper bound. Neighbours are counted within 1.32 times the cation's usual distance to its three nearest anions, and their means are over the cations. The mean bond length averages each kind of bond's median. The formation energy is from the elements' crystals and molecules, whose runs had their own cutoff and k-meshes, with no correction. The electrons' responses are plain r²SCAN's. ε∞ is from our DFT code, by perturbation theory on a 3×3×3 mesh, with the cells as VASP had relaxed them. The ions' part of κ is VASP's, with Born charges from a finite field at one k-point. The spectrum is VASP's, of independent electrons on a 3×3×3 mesh, with the empty bands raised by HSE06's shift. Tauc's line is fitted where α is 30,000 to 200,000 per cm, and no gap is given where it ends well below the cells' lowest transitions. The index is at 633 nm, from our DFT code's ε∞, with that spectrum's dispersion.", "check_against_measurements": {"summary": "Against measurements on dense films and bulk glasses of oxides and oxynitrides, this method's mean error, and its root-mean-square error in a change, were: density 1% low and 5% (45 cases); Young's modulus 18% low and 21% (29 cases); index 1% high and 3% (34 cases); dielectric constant κ 3% low and 37% (76 cases); Tauc gap 13% low and 23% (31 cases, and 1 with no value). Over amorphous materials of all sorts, they were 1% high and 2% for 50 bond lengths, and 1% high and 13% for 53 coordination numbers. No formation energy or thermal conductivity was compared. Those cases had ε∞ from VASP's finite field at one k-point, so the index and κ with our DFT code's ε∞ haven't been compared with measurements.", "properties": {"density": {"bar": "met", "least_change_taken_as_resolved": "12%"}, "Young's modulus": {"bar": "missed, with an error in a change of 21% (23% among films), against a bar of 11% and 64% for predicting no change", "least_change_taken_as_resolved": "26%"}, "refractive index": {"bar": "missed, with an error in a change of 4.1% among films, against a bar of 3.5% and 19% for predicting no change", "least_change_taken_as_resolved": "7%"}, "dielectric constant κ": {"bar": "missed, with an error in a change of 37% (45% among films), against a bar of 15% and 90% for predicting no change", "least_change_taken_as_resolved": "57%"}, "mean bond length": {"bar": "missed, with an error in a change of 2.7% among films, against a bar of 2% and 22% for predicting no change", "least_change_taken_as_resolved": "4%"}, "mean coordination number": {"bar": "missed, with an error in a change of 13% (15% among films), against a bar of 10% and 69% for predicting no change", "least_change_taken_as_resolved": "17%"}}}, "density_g_per_cm3": {"mean": 6.228, "standard_error": 0.035, "cells": 6}, "youngs_modulus_gpa": {"mean": 125.741, "standard_error": 5.727, "cells": 5}, "refractive_index": {"mean": 2.081, "standard_error": 0.008, "cells": 4}, "static_dielectric_constant": {"mean": 13.71, "standard_error": 0.268, "cells": 4}, "mean_coordination": {"mean": 5.374, "standard_error": 0.044, "cells": 6}, "mean_bond_length_angstrom": {"mean": 2.028, "standard_error": 0.002, "cells": 6}, "formation_energy_ev_per_atom": {"mean": -1.834, "standard_error": 0.01, "cells": 6}, "reuss_lower_bound_on_youngs_modulus_gpa": 109.892, "neighbours": {"Ga": {"O": {"number": 4.69, "median_distance_angstrom": 1.91}}, "In": {"O": {"number": 5.917, "median_distance_angstrom": 2.16}}, "O": {"Ga": {"number": 1.026, "median_distance_angstrom": 1.91}, "In": {"number": 0.555, "median_distance_angstrom": 2.16}, "Sn": {"number": 1.526, "median_distance_angstrom": 2.059}}, "Sn": {"O": {"number": 5.745, "median_distance_angstrom": 2.059}}}, "notes_on_the_results": {"remarks": ["Cell 6 gave no elastic constants. They came out unstable, which this method's noise can cause.", "HSE06's highest filled and lowest empty levels at Γ, which may be a defect's, lie 2.50, 2.45, 2.47, 2.68 eV apart in the cells. It puts the six levels on each side of the gap 1.14 eV further apart, on average, than r²SCAN does.", "No Tauc gap is given, since the fitted line ends below the cells' lowest transitions.", "The cells' own indices are 2.083, 2.101, 2.073, 2.065, and those cells' mean density is 6.262 g/cm³."]}, "run_times": ["r²SCAN response to a field in our DFT code, 4 runs (101 atoms): 29 to 34 s each on one H100."]}